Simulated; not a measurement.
{"material": "amorphous Fe₇₉B₁₄W₇", "nominal_atomic_percent": {"B": 14.0, "Fe": 79.0, "W": 7.0}, "how_its_cells_were_made": "The learned potential PET-OMat-S 1.0 cooled 4 melts of about 100 atoms (starting temperature 2300 to 2600 K) at 64 to 71 K/ps, with its pressure corrected to DFT's, to 45% of their starting temperature, and then to 300 K in a few ps. VASP, in r²SCAN at one k-point, with collinear spin from a ferromagnetic start, then relaxed each glass's atoms and volume at 0 K. So fast a quench leaves more disorder than a real glass has, and the composition may really crystallise or unmix.", "cell": "Number 3 of 4. One cell's values scatter about the glass's.", "atoms_in_the_cell": {"B": 14, "Fe": 79, "W": 7}, "structure": {"method": "A learned potential's quench, relaxed in r²SCAN by VASP.", "cubic_cell_side_angstrom": 10.432, "positions_angstrom": {"B": [[5.15, 7.7, 0.93], [9.03, 5.65, 10.26], [9.84, 2.13, 10.1], [7.73, 5.32, 9.0], [0.89, 2.84, 9.4], [6.1, 5.15, 6.08], [0.53, 7.96, 7.69], [1.48, 6.21, 2.0], [2.54, 0.08, 9.23], [3.14, 7.56, 4.5], [3.87, 1.13, 1.62], [9.48, 8.95, 7.64], [8.75, 10.17, 4.37], [5.92, 5.21, 9.43]], "Fe": [[7.45, 5.76, 2.6], [2.6, 2.47, 0.46], [0.11, 4.78, 8.42], [4.4, 0.77, 9.97], [2.62, 5.89, 5.66], [9.22, 1.6, 3.34], [0.85, 4.93, 4.26], [9.05, 7.78, 0.7], [8.31, 2.05, 1.03], [6.96, 6.69, 4.84], [5.8, 1.81, 1.21], [9.48, 10.21, 1.19], [5.32, 4.93, 3.97], [7.29, 0.31, 2.61], [8.71, 3.45, 9.05], [4.14, 6.39, 9.67], [5.49, 3.04, 5.5], [3.15, 3.64, 4.44], [4.88, 9.7, 1.69], [1.6, 3.84, 2.34], [0.88, 2.42, 4.37], [10.26, 2.08, 7.72], [6.24, 0.23, 8.32], [0.41, 1.82, 1.65], [2.47, 1.45, 3.05], [5.68, 0.65, 6.06], [8.06, 10.18, 6.55], [6.75, 9.22, 4.44], [8.31, 5.29, 6.86], [2.24, 8.45, 9.26], [5.1, 8.73, 9.47], [2.74, 9.11, 3.23], [9.92, 0.98, 5.66], [7.66, 2.15, 7.08], [7.68, 8.75, 8.68], [4.74, 3.7, 10.05], [9.88, 6.01, 2.03], [6.97, 10.17, 0.23], [5.2, 5.52, 1.4], [2.51, 4.14, 9.06], [7.56, 4.16, 4.87], [0.21, 6.22, 6.33], [9.08, 8.28, 3.33], [1.83, 10.42, 5.27], [6.46, 4.05, 7.82], [6.8, 3.14, 2.88], [7.31, 4.23, 0.54], [7.03, 8.25, 2.06], [7.43, 1.43, 4.76], [0.88, 10.1, 7.55], [10.22, 8.89, 5.54], [0.41, 10.2, 3.3], [3.98, 7.57, 7.57], [3.37, 1.68, 5.72], [6.38, 6.62, 7.75], [0.83, 6.43, 10.28], [2.24, 1.81, 8.09], [8.32, 7.74, 6.37], [5.99, 8.76, 6.79], [4.16, 3.39, 2.23], [9.26, 6.89, 8.56], [0.73, 8.23, 1.64], [1.07, 7.38, 3.91], [10.33, 8.98, 9.56], [3.12, 5.79, 3.19], [4.26, 5.0, 7.39], [0.0, 4.06, 0.46], [9.19, 6.05, 4.47], [8.74, 0.6, 9.03], [0.76, 0.77, 9.77], [1.96, 6.28, 8.05], [6.71, 2.17, 9.52], [4.27, 9.27, 5.07], [2.1, 8.2, 6.28], [3.1, 7.58, 1.18], [4.76, 6.71, 5.57], [9.73, 3.64, 5.81], [9.36, 3.86, 2.9], [2.81, 5.09, 0.74]], "W": [[4.99, 1.08, 3.66], [5.01, 7.51, 3.18], [6.94, 6.94, 10.32], [4.66, 2.31, 7.87], [2.14, 10.22, 1.02], [1.78, 3.76, 6.62], [3.7, 10.12, 7.45]]}}, "density": {"method": "The volume that VASP's r²SCAN gave after the learned potential's quench.", "known_error": "Against 31 measured amorphous metals it was 3% high on average, and its root-mean-square error in a change was 9%.", "g_per_cm3": 8.56}}